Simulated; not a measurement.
{"formula": "TiTa2V2B6", "space_group": "Cmmm", "property": "Bader charges", "method": {"name": "r²SCAN, with Bader's analysis of the density", "program": "our DFT code", "known_error": "In our tests on over 100 crystals, our DFT code's and VASP's mean charges of an element differed by 0.01 e in the median, and by about 0.3 e at most, in perchlorates, where our DFT code's match a calculation with all the electrons."}, "notes": ["Sites are numbered by element in the order of the structure's list, and are given only where an element's atoms differ by 0.05 e or more.", "A Bader charge is not an oxidation state: in a salt it's usually smaller, and in an alloy it also counts how the atoms share the space.", "Our own script averages the atoms' charges, and gives any maximum of the density on a bond between two like atoms of a non-metal or metalloid to those atoms.", "Electrons between the atoms, as in an electride, count as an atom's unless the density has a maximum there.", "The values leave out spin–orbit coupling."], "values": {"mean_charges_e": {"Ti": 1.55, "Ta": 1.17, "V": 1.05, "B": -1.0}, "charges_of_unlike_sites_e": {"B1": -1.15, "B2": -1.02, "B3": -0.83}, "mean_basin_volumes_Å3": {"Ti": 8.2, "Ta": 12.6, "V": 9.4, "B": 9.1}}, "structure": {"cell": {"a": 3.056, "b": 22.009, "c": 3.177}, "sites": [["Ti", "2a", 0, 0, 0], ["Ta", "4j", 0, 0.1912, 0.5], ["V", "4i", 0, 0.3877, 0], ["B", "4i", 0, 0.2731, 0], ["B", "4j", 0, 0.0822, 0.5], ["B", "4j", 0, 0.4601, 0.5]], "relaxed_in": "r²SCAN", "starting_structure": "a calculated one from the Open Quantum Materials Database"}, "ground_state": {"method": "r²SCAN", "program": "our DFT code", "energy_above_hull_meV_per_atom": 31, "magnetic_order": "none"}, "run_times": {"this_property": ["Our DFT code, r²SCAN single point with Bader charges (11 atoms, 960 k-points): 38 s on 4 vCPUs (Intel Xeon)."]}}